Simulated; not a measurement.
{"formula": "Tl2IrBr2F4", "space_group": "C2/m", "property": "effective masses", "method": {"name": "r²SCAN+rVV10 without spin–orbit coupling or phonons, as the bare bands' conductivity masses, averaged over each edge's carriers at 300 K", "program": "The DFT code and BoltzTraP2 26.3.1"}, "notes": ["The layers lie in the bc plane.", "A carrier's mass is the harmonic mean over directions.", "The distance to the next band is the least at one k-point, among the states within 0.1 eV of the edge.", "A density-of-states mass is that of one band with both spins which would hold as many carriers.", "Spin–orbit coupling on its heavy atoms can change the masses markedly.", "The moments are held in their order, which a real crystal may have lost at 300 K. Another order, even of nearly the same energy, can halve or double a heavy mass.", "Coordinates of k are in the reciprocal axes of the conventional cell.", "The remaining notes are on the crystal's structure and ground state.", "Without a U, the gap in r²SCAN+rVV10 of a compound with moments on an open d shell can be several times too narrow.", "The magnetic orders were compared without spin–orbit coupling, which is strong on Ir, and can change which is lowest.", "r²SCAN+rVV10 can choose the wrong magnetic order, or give one to a crystal that really has none."], "caution": "Some of these results are doubtful; see the notes after them.", "values": {"electron_mass_mₑ": 15, "electron_masses_by_direction_mₑ": {"along b": 7.6, "at 2° from the normal to the ab plane": 29, "at 2° from a": 33}, "electron_mass_within_layers_mₑ": 12, "electron_density_of_states_mass_mₑ": 8.9, "effective_density_of_conduction_states_at_300_K_per_cm3": 6.7e+20, "conduction_bottom_at": "Γ", "distance_to_the_next_conduction_band_of_its_spin_eV": 1.25, "distance_to_the_conduction_bottom_of_the_other_spin_eV": 0.95, "hole_mass_mₑ": 1.6, "hole_masses_by_direction_mₑ": {"along b": 0.7, "at 16° from a": 2.6, "at 16° from the normal to the ab plane": 12}, "hole_mass_within_layers_mₑ": 1.3, "hole_density_of_states_mass_mₑ": 2.7, "effective_density_of_valence_states_at_300_K_per_cm3": 1.1e+20, "valence_top_at": "near k = (0, 0.6, 0)", "distance_to_the_next_valence_band_of_its_spin_eV": 0.12, "distance_to_the_valence_top_of_the_other_spin_eV": 0.15}, "structure": {"cell": {"a": 11.644, "b": 6.371, "c": 5.015, "beta": 91.93}, "sites": [["Tl", "4i", 0.3707, 0, 0.2901], ["Ir", "2a", 0, 0, 0], ["Br", "4i", 0.1878, 0, 0.78], ["F", "8j", 0.0589, 0.2229, 0.2291]], "relaxed_in": "r²SCAN+rVV10", "starting_structure": "a calculated one from the Alexandria database"}, "ground_state": {"method": "r²SCAN+rVV10", "program": "dft", "energy_above_hull_meV_per_atom": 44, "magnetic_order": "ferromagnetic", "kind_of_order_is_decided_in_this_method": false}, "notes_on_the_results": {"notes": ["HSE06 puts the conduction bottom at zone-boundary point k = (1, 0, −0.5), so the electrons' masses may differ from these.", "The gap of these bands, 0.45 eV, is well under HSE06's, 1.55, so their edges may be other states than the real ones, or have other shapes.", "The remaining notes are on the crystal's structure and ground state.", "The magnetic order is undecided, since the lowest states are too close to rank with confidence.", "The gap depends on the order: in r²SCAN+rVV10 and on the same k-points, another state, with opposed spins and no net moment, has a gap that is 0.10 eV wider."], "on_the_method": {"known_error": "We have no test on magnets or on bands as narrow as its electrons', whose masses depend strongly on the functional, and whose real carriers often hop as small polarons."}}, "run_times": {"this_property": ["r²SCAN+rVV10 single point with band energies, 5 runs (9 atoms, 256 k-points, spin-polarised): from 12 s (bands at 86 k-points) to 45 s (bands at 320 k-points) on 16 vCPUs (Intel Xeon), summing to 1.9 min.", "BoltzTraP2, band interpolation and Boltzmann transport (9 atoms, 5 bands, 613 irreducible k-points): 10 s on 4 vCPUs (Intel Xeon).", "Together these used 31 vCPU-minutes."]}}